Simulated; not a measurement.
{"formula": "LiSr2Pt4Si3", "space_group": "P-4m2", "property": "Bader charges", "method": {"name": "r²SCAN, with Bader's analysis of the density", "program": "our DFT code", "known_error": "In our tests on over 100 crystals, our DFT code's and VASP's mean charges of an element differed by 0.01 e in the median, and by about 0.3 e at most, in perchlorates, where our DFT code's match a calculation with all the electrons."}, "notes": ["Sites are numbered by element in the order of the structure's list, and are given only where an element's atoms differ by 0.05 e or more.", "A Bader charge is not an oxidation state: in a salt it's usually smaller, and in an alloy it also counts how the atoms share the space.", "Our own script averages the atoms' charges, and gives any maximum of the density on a bond between two like atoms of a non-metal or metalloid to those atoms.", "Electrons between the atoms, as in an electride, count as an atom's unless the density has a maximum there.", "The values leave out spin–orbit coupling."], "values": {"mean_charges_e": {"Li": 0.85, "Sr": 1.41, "Pt": -1.44, "Si": 0.7}, "charges_of_unlike_sites_e": {"Pt1": -1.2, "Pt2": -1.24, "Pt3": -1.66, "Si1": 0.39, "Si2": 0.85}, "mean_basin_volumes_Å3": {"Li": 3.2, "Sr": 17.0, "Pt": 26.1, "Si": 13.9}}, "structure": {"cell": {"a": 4.274, "c": 10.033}, "sites": [["Li", "1a", 0, 0, 0], ["Sr", "2g", 0, 0.5, 0.2443], ["Pt", "1c", 0.5, 0.5, 0.5], ["Pt", "1d", 0, 0, 0.5], ["Pt", "2g", 0, 0.5, 0.8681], ["Si", "1b", 0.5, 0.5, 0], ["Si", "2g", 0, 0.5, 0.625]], "relaxed_in": "r²SCAN", "starting_structure": "a calculated one from the Alexandria database"}, "ground_state": {"method": "r²SCAN", "program": "our DFT code", "energy_above_hull_meV_per_atom": 20, "magnetic_order": "none"}, "run_times": {"this_property": ["Our DFT code, r²SCAN single point with Bader charges (10 atoms, 486 k-points): 62 s on 4 vCPUs (Intel Xeon)."]}}